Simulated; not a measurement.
{"property": "XPS core-level shifts at a defect", "host": "zinc-blende BAs", "formula": "BAs", "space_group": "F-43m", "defect": "Si on a site of As", "symbol": "Si_As(-1)", "charge": -1, "series": ["Core-level shifts of Si in zinc-blende BAs", "Core-level shifts of the host's atoms around a guest on a site of As in zinc-blende BAs"], "method": "Every value is calculated by DFT, and not measured, in the plane-wave PAW program VASP 6.6.1. The cell has 216 sites, on a lattice from r²SCAN in our DFT code, with one mean-value k-point, a cutoff of 320 eV and the PAW files As_GW, B_GW and Si_GW. The start is the lowest state of this charge in an earlier search of many sites, shapes and spins, in r²SCAN and HSE06. Its relaxation is in the meta-GGA r²SCAN, as a closed shell. That state's bonds, charges and core levels are used to choose at most three atoms, within 5.5 Å of the defect. On that structure, r²SCAN, the screened hybrid HSE06 and the GGA PBEsol give each one's binding energy as the difference of two total energies (ΔSCF), without and with a whole core hole. Its electron leaves the cell, the valence electrons relax, and the atoms and the other core electrons are held. The hole has no spin, and there is no spin–orbit coupling. Such an energy holds a constant of the PAW file, so only its shift is given, from a reference in the same supercell. Our own code aligns each cell with the perfect one by its far atoms' core levels, and takes out the potential of a charged defect's images, as Kumagai and Oba's point charges (Phys. Rev. B 89, 195205) in the crystal's calculated static permittivity. The warm-ups start from neutral atoms' density, which in a charged cell draws a harmless warning from VASP's mixer (BRMIX).", "definitions": "A positive shift is to a higher binding energy. It's that between two peaks of one sample, with one Fermi level, in the limit of few defects. A defect that moves the Fermi level also moves all the peaks together, which isn't counted. A charged defect's own potential is counted, with no screening by free carriers or by a nearby defect of the other sign. The initial-state part is from the Kohn–Sham core level in the ground state, and the screening part is the rest, which is negative where the electrons screen the hole better than at the reference. The final state is the one that an SCF with a closed shell reached, and there are no satellites, widths or intensities. Few atoms lie beside a dilute defect, so a shift doesn't show that its peak could be seen. A small v is a vacancy.", "lab_check": "This method missed its lab check, whose mark was a mean miss of 25%. On 36 shifts of a host's atom with one or two known bonds changed, r²SCAN's mean miss was 0.63 eV, or 56% of the measured shifts' mean size (59% in HSE06 and 52% in PBEsol). Of the 34 that were measured at 0.3 eV or more, it gave 33 the right sign and 1 almost no shift, but it gave the smaller shift of Si–H in silicon the wrong sign. All are lines of O, C, Si, Ge or As, so no metal's line was checked, and none was measured at a lone defect in a bulk crystal. They are of the same bond at a surface, at an interface or in a film, where its strain, screening and charge differ. Our shift was too large in 13 of the 14 where our defect was charged (mostly O–H), and too small in 15 of the 22 where it was neutral. On 6 shifts between two forms of a guest, mostly in heavily doped or implanted samples, r²SCAN's mean miss was 2.55 eV (89%), with every sign right. Most of that miss is from two shifts in SiO₂ between forms of opposite charge, which it made about 2.5 times too large.", "known_error": "In our tests in r²SCAN, a cell about twice as large moved 35 shifts at 16 charged defects by a mean 0.02 eV (1.5% of their mean size) and at most 0.08, and 12 shifts at 6 neutral ones by a mean 0.04 eV (6%) and at most 0.15, at a deep defect in silicon. A cutoff of 600 eV with harder PAW files for the light elements moved 20 shifts by a mean 0.01 eV (0.7%). Like atoms' core levels in the perfect cells differ by up to 0.04 eV, and mostly by under 0.01, so a shift of under 0.1 eV means little. Searching 61 defects again, with three times the random moves, found a lower state at 7 of their 183 stable charges (4%).", "notes": ["With one k-point, atoms that should be alike beside a deep defect in silicon can differ in their places and shifts, and the most shifted of them is the one given. This host has shown the same error.", "In our tests on a few gas molecules, the frozen core of this PAW file for Si made Si 2p shifts about 10% larger than all-electron ΔSCF's in PySCF with bonds to F or Cl, and about 20% with bonds to O.", "In our test on one pair of gas molecules, the frozen core of this PAW file for B made the B 1s shift 7% larger than all-electron ΔSCF's in PySCF.", "This PAW file for As freezes the shallow 3d shell that holds the hole, which can put its shifts off, above all beside O or F. "], "lines": [{"line": "Si 2p", "atom": "Si1", "which": "the defect's own Si", "neighbours_in_r²SCAN": "4 B at 2.03 Å", "against": "the line of Si_B(+1) in the same crystal", "shift_eV": {"r²SCAN": -2.63, "HSE06": -2.69, "PBEsol": -2.5}, "agreement_between_methods": "The three methods agree on the sign. They span 0.19 eV, or 7% of their mean size.", "parts_in_r²SCAN_eV": {"initial_state": -2.95, "screening": 0.32}, "alignment_and_images_included_in_r²SCAN_eV": -0.63, "reference_sites_in_r²SCAN": [{"neighbours": "4 As at 2.28 Å"}]}, {"line": "B 1s", "atom": "B3", "which": "the B whose bonds the defect changes most, or one of several such, which is on or near a site of its own, 2.0 Å from the nearest part of the defect", "neighbours_in_r²SCAN": "1 Si at 2.03 Å and 3 As at 2.07 Å", "against": "the line of B in the perfect crystal", "shift_eV": {"r²SCAN": -1.11, "HSE06": -1.13, "PBEsol": -1.05}, "agreement_between_methods": "The three methods agree on the sign. They span 0.08 eV, or 7% of their mean size.", "parts_in_r²SCAN_eV": {"initial_state": -1.18, "screening": 0.07}, "alignment_and_images_included_in_r²SCAN_eV": -0.29, "reference_sites_in_r²SCAN": [{"neighbours": "4 As at 2.07 Å"}]}, {"line": "As 3d", "atom": "As12", "which": "of the As at and around the defect, the one with the largest initial-state shift, which is on or near a site of its own, 3.4 Å from the nearest part of the defect", "neighbours_in_r²SCAN": "4 B at 2.07 Å", "against": "the line of As in the perfect crystal", "shift_eV": {"r²SCAN": -0.46, "HSE06": -0.47, "PBEsol": -0.45}, "agreement_between_methods": "The three methods agree on the sign. They span 0.02 eV, or 4% of their mean size.", "parts_in_r²SCAN_eV": {"initial_state": -0.45, "screening": -0.01}, "alignment_and_images_included_in_r²SCAN_eV": -0.29, "reference_sites_in_r²SCAN": [{"neighbours": "4 B at 2.07 Å"}]}], "structure_in_r²SCAN": {"shape": "One Si lies on a 4-fold site of As, with 4 B at 2.03 Å.", "largest_force_eV_per_Å": 0.02, "triplet_above_the_closed_shell_at_this_structure_and_k_point_eV": 1.81, "nearest_and_most_shifted_atoms": {"columns": "atom, x, y and z (Å from the defect's middle), and initial-state shift (eV; As 3d, B 1s and Si 2p) from its own site in the perfect crystal, or for one of the defect's own atoms from its reference", "rows": ["Si1 0.000 0.000 0.000 -2.95", "B2 -1.173 1.176 1.172 -1.18", "B3 -1.173 -1.172 -1.176 -1.18", "B4 1.177 -1.173 1.173 -1.18", "B5 1.175 1.175 -1.175 -1.17", "As6 -2.381 -2.381 -0.010 -0.45", "As7 -2.381 0.011 2.381 -0.45", "As8 0.011 -2.381 2.383 -0.45", "As9 -0.009 -2.381 -2.383 -0.45", "As10 2.384 -0.008 2.381 -0.45", "As11 -2.382 2.383 0.008 -0.45", "As12 2.383 2.382 -0.009 -0.45", "As13 -2.382 -0.008 -2.383 -0.45", "As14 2.384 -2.382 0.008 -0.45", "As15 2.383 0.010 -2.383 -0.45", "As16 -0.008 2.384 2.382 -0.45", "As17 0.010 2.384 -2.383 -0.45"]}, "references": {"Si_B(+1)": "One Si lies on a 4-fold site of B, with 4 As at 2.28 Å."}, "primitive_cell_Å": ["2.3922 -2.3922 0.0000", "-2.3922 0.0000 -2.3922", "2.3922 2.3922 0.0000"], "supercell_matrix": [[-3, 0, 3], [-3, 0, -3], [-3, -6, -3]], "nearest_image_Å": 14.4}, "run_times": ["r²SCAN relaxation in VASP, with core levels and a triplet's single point, 2 runs (216 atoms): 427 to 430 s each on 16 vCPUs (AMD EPYC).", "r²SCAN relaxation of the perfect cell in VASP, with core levels (216 atoms): 388 s on 16 vCPUs (AMD EPYC).", "r²SCAN single point in VASP, and its Bader charges in critic2 (216 atoms): 219 s on 16 vCPUs (Intel Xeon).", "r²SCAN single points without a core hole and with each, in VASP, from a semilocal warm-up, 4 runs (216 atoms): 342 to 858 s each on 16 vCPUs (AMD EPYC, Intel Xeon).", "HSE06 single point without a core hole, in VASP, from a semilocal warm-up, 3 runs (216 atoms): 762 to 893 s each on 16 vCPUs (AMD EPYC, Intel Xeon).", "HSE06 single point with a core hole, in VASP, from a semilocal warm-up, 6 runs (216 atoms): 546 to 1,232 s each on 16 vCPUs (AMD EPYC, Intel Xeon).", "PBEsol single points without a core hole and with each, in VASP, from a semilocal warm-up, 4 runs (216 atoms): 157 to 465 s each on 16 vCPUs (AMD EPYC, Intel Xeon).", "PBEsol single point without a core hole, in VASP, from a semilocal warm-up (216 atoms): 89 s on 16 vCPUs (AMD EPYC)."]}